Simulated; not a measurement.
{"formula": "K6Co2O7", "space_group": "P2_1/c", "property": "altermagnetism and spin splitting", "method": {"name": "r²SCAN+U (U = 2.3 eV on Co)", "program": "dft", "known_error": "Its classing of a given order agreed with a second analysis for all 137 antiferromagnets in our tests, so it is as sure as the calculated order and structure."}, "notes": ["The remaining notes are on the crystal's structure and ground state.", "In our tests on oxides, the gap in r²SCAN with a U missed measured ones by 0.5 eV on average, and was about as often too wide as too narrow.", "r²SCAN+U can choose the wrong magnetic order, or give one to a crystal that really has none."], "values": {"is_altermagnet": false, "largest_spin_moment_within_a_sphere_μB": 2.91, "best_other_order_less_best_altermagnet_meV_per_magnetic_atom": -150}, "structure": {"cell": {"a": 6.551, "b": 9.07, "c": 11.023, "beta": 124.07}, "sites": [["K", "4e", 0.0808, 0.204, 0.2134], ["K", "4e", 0.3046, 0.5259, 0.0591], ["K", "4e", 0.4385, 0.1513, 0.0703], ["Co", "4e", 0.1883, 0.6428, 0.6357], ["O", "2a", 0, 0, 0], ["O", "4e", 0.0041, 0.1987, 0.4303], ["O", "4e", 0.2508, 0.5922, 0.8087], ["O", "4e", 0.4658, 0.6655, 0.6428]], "relaxed_in": "r²SCAN+U (U = 2.3 eV on Co)", "starting_structure": "a calculated one from the Materials Project"}, "ground_state": {"method": "r²SCAN+U", "program": "dft", "energy_above_hull_meV_per_atom": 0, "magnetic_order": "antiferromagnetic"}, "notes_on_the_results": {"notes": ["In the calculated order, spins are opposed in all of the Co–Co pairs at 3.67 Å. The real crystal's pattern can be another.", "It isn't an altermagnet, since an inversion takes one spin's atoms to the other's, which makes the two spins' bands the same at every k-point. Of the orders that were searched, the best altermagnet lies 150 meV per Co higher. That compares the best order of each sort on the structure and k-points of the search's rougher runs, and so leaves out what each gains by relaxing."]}}